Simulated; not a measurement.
{"formula": "MnFe3Si8", "space_group": "P4/mmm", "property": "shifts of the vibrations at Γ with pressure", "method": {"name": "harmonic modes at Γ, from force constants by displacements in r²SCAN, in cells with 2% less and more volume, with the shape and atoms relaxed, in the same magnetic order", "program": "The DFT code, with our own scripts for the modes and their slopes", "known_error": "In our only test on a metal, Sb, the slope was nearly twice the measured one, while in 14 insulators without moments, half of 62 measured slopes, all under 10 cm⁻¹ per GPa, were met within 0.4."}, "notes": ["A Grüneisen parameter is −d ln ν/d ln V, and a slope is that times the frequency over the bulk modulus, both at zero pressure and 0 K.", "In our tests, two codes' Grüneisen parameters differed by up to 0.15 for lines above 170 cm⁻¹, and mostly by up to 0.4 for those from 90 to 150, and none under 90 was compared. For a line near 90 cm⁻¹ that pressure softens fast, they were −5.9 and −4.4.", "In our tests on 20 non-magnetic metals in r²SCAN, 1.5 times the k-points along each axis changed the highest line's Grüneisen parameter by 3% or less in 18, and by 10 and 14% in the other two.", "The k-points can move a metal's low modes far: in our tests a denser mesh raised one by half in one metal, and made a large imaginary one real in another.", "The remaining notes are on the crystal's structure and ground state.", "r²SCAN puts the magnetic metals Cr, Fe and Co too low in energy beside many of their compounds, so one that has been made can seem unstable, most of all where that element is among its competing phases.", "r²SCAN can give a metal moments that are too large, or that the real one lacks, and can choose the wrong order."], "caution": "Some of these results are doubtful; see the notes after them.", "values": {"highest_mode_slope_cm-1_per_GPa": 4.0, "highest_mode_gruneisen_parameter": 1.39, "least_gruneisen_parameter_of_modes_from_50_cm-1": -0.5, "modes": [{"frequency_cm-1": 79, "symmetry": "Eg", "allowed_in": "Raman", "gruneisen_parameter": -0.1, "slope_cm-1_per_GPa": -0.1, "kinetic_energy_and_motion": "Si 50%, Fe 50%"}, {"frequency_cm-1": 80, "symmetry": "Eu", "allowed_in": "infrared", "gruneisen_parameter": -0.2, "slope_cm-1_per_GPa": -0.1, "kinetic_energy_and_motion": "Si 50%, Fe 26%, Mn 24%"}, {"frequency_cm-1": 117, "symmetry": "Eu", "allowed_in": "infrared", "gruneisen_parameter": -0.5, "slope_cm-1_per_GPa": -0.3, "kinetic_energy_and_motion": "Si 50%, Fe 37%"}, {"frequency_cm-1": 149, "symmetry": "A1g", "allowed_in": "Raman", "gruneisen_parameter": 1.4, "slope_cm-1_per_GPa": 1.1, "kinetic_energy_and_motion": "Fe 54%, Si 46%"}, {"frequency_cm-1": 153, "symmetry": "A2u", "allowed_in": "infrared", "gruneisen_parameter": 1.2, "slope_cm-1_per_GPa": 0.9, "kinetic_energy_and_motion": "Si 44%, Fe 29%, Mn 27%"}, {"frequency_cm-1": 206, "symmetry": "Eg", "allowed_in": "Raman", "gruneisen_parameter": 1.96, "slope_cm-1_per_GPa": 2.1, "kinetic_energy_and_motion": "Si 100%"}, {"frequency_cm-1": 234, "symmetry": "Eg", "allowed_in": "Raman", "gruneisen_parameter": 1.41, "slope_cm-1_per_GPa": 1.7, "kinetic_energy_and_motion": "Si 100%"}, {"frequency_cm-1": 236, "symmetry": "Eu", "allowed_in": "infrared", "gruneisen_parameter": 1.18, "slope_cm-1_per_GPa": 1.5, "kinetic_energy_and_motion": "Si 100%"}, {"frequency_cm-1": 238, "symmetry": "Eg", "allowed_in": "Raman", "gruneisen_parameter": 1.09, "slope_cm-1_per_GPa": 1.4, "kinetic_energy_and_motion": "Si 100%"}, {"frequency_cm-1": 241, "symmetry": "A2u", "allowed_in": "infrared", "gruneisen_parameter": 1.57, "slope_cm-1_per_GPa": 2.0, "kinetic_energy_and_motion": "Fe 64%, Mn 20%, Si 16%"}, {"frequency_cm-1": 286, "symmetry": "Eu", "allowed_in": "infrared", "gruneisen_parameter": 1.83, "slope_cm-1_per_GPa": 2.7, "kinetic_energy_and_motion": "Si 51%, Fe 49%; stretches Fe–Si"}, {"frequency_cm-1": 288, "symmetry": "Eg", "allowed_in": "Raman", "gruneisen_parameter": 1.82, "slope_cm-1_per_GPa": 2.7, "kinetic_energy_and_motion": "Si 50%, Fe 50%; stretches Fe–Si"}, {"frequency_cm-1": 291, "symmetry": "Eu", "allowed_in": "infrared", "gruneisen_parameter": 1.89, "slope_cm-1_per_GPa": 2.9, "kinetic_energy_and_motion": "Fe 50%, Si 50%; stretches Fe–Si"}, {"frequency_cm-1": 315, "symmetry": "A1g", "allowed_in": "Raman", "gruneisen_parameter": 0.44, "slope_cm-1_per_GPa": 0.7, "kinetic_energy_and_motion": "Si 90%; stretches Si–Si and Fe–Si"}, {"frequency_cm-1": 340, "symmetry": "Eu", "allowed_in": "infrared", "gruneisen_parameter": 1.72, "slope_cm-1_per_GPa": 3.1, "kinetic_energy_and_motion": "Mn 50%, Si 49%"}, {"frequency_cm-1": 361, "symmetry": "A1g", "allowed_in": "Raman", "gruneisen_parameter": 0.98, "slope_cm-1_per_GPa": 1.9, "kinetic_energy_and_motion": "Si 72%, Fe 28%; stretches Fe–Si"}, {"frequency_cm-1": 370, "symmetry": "A2u", "allowed_in": "infrared", "gruneisen_parameter": 1.17, "slope_cm-1_per_GPa": 2.3, "kinetic_energy_and_motion": "Si 55%, Fe 45%; stretches Fe–Si"}, {"frequency_cm-1": 378, "symmetry": "A2u", "allowed_in": "infrared", "gruneisen_parameter": 1.0, "slope_cm-1_per_GPa": 2.0, "kinetic_energy_and_motion": "Si 58%, Mn 32%"}, {"frequency_cm-1": 534, "symmetry": "A1g", "allowed_in": "Raman", "gruneisen_parameter": 1.45, "slope_cm-1_per_GPa": 4.1, "kinetic_energy_and_motion": "Si 94%; stretches Si–Si"}, {"frequency_cm-1": 540, "symmetry": "A2u", "allowed_in": "infrared", "gruneisen_parameter": 1.41, "slope_cm-1_per_GPa": 4.0, "kinetic_energy_and_motion": "Si 84%; stretches Fe–Si and Si–Si"}, {"frequency_cm-1": 549, "symmetry": "A2u", "allowed_in": "infrared", "gruneisen_parameter": 1.4, "slope_cm-1_per_GPa": 4.0, "kinetic_energy_and_motion": "Si 92%; stretches Si–Si"}, {"frequency_cm-1": 554, "symmetry": "A1g", "allowed_in": "Raman", "gruneisen_parameter": 1.39, "slope_cm-1_per_GPa": 4.0, "kinetic_energy_and_motion": "Si 99%; stretches Si–Si"}], "bulk_modulus_GPa": 191, "percent_change_of_axes_for_1_percent_of_volume": {"a": 0.38, "c": 0.23}}, "structure": {"cell": {"a": 2.699, "c": 20.408}, "sites": [["Mn", "1a", 0, 0, 0], ["Fe", "1b", 0, 0, 0.5], ["Fe", "2g", 0, 0, 0.2508], ["Si", "2h", 0.5, 0.5, 0.0681], ["Si", "2h", 0.5, 0.5, 0.1831], ["Si", "2h", 0.5, 0.5, 0.318], ["Si", "2h", 0.5, 0.5, 0.4326]], "relaxed_in": "r²SCAN", "starting_structure": "a calculated one from the Materials Project"}, "ground_state": {"method": "r²SCAN", "program": "dft", "energy_above_hull_meV_per_atom": 67, "magnetic_order": "ferromagnetic", "kind_of_order_is_decided_in_this_method": false}, "notes_on_the_results": {"notes": ["If it's really a metal, free electrons largely hide the infrared lines.", "Its stability wasn't tested further by a spectrum from frozen waves.", "The remaining notes are on the crystal's structure and ground state.", "The magnetic order is undecided, since the lowest states are too close to rank with confidence."]}, "run_times": {"this_property": ["r²SCAN relaxation in a fixed cell, 5 runs (12 atoms, 676 k-points, spin-polarised): from 17 s (1 step) to 31 s (2 steps) on 16 vCPUs (AMD EPYC), summing to 2.1 min.", "r²SCAN finite-difference Γ-point phonons with their ground state, 3 runs (12 atoms, 676 k-points, spin-polarised): 4.5 to 14 min each on 16 vCPUs, summing to 29 min.", "Together these used 8.4 vCPU-hours."]}}